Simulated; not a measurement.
{"series": "Co through sheets with two chalcogen vacancies, one in each face and as close as they can be", "what_changes": "the sheet", "about": "These values are gathered from the members' own records, and the series may have further members that aren't given here. A pair of members is compared in the methods that have both. The methods disagree on it if two put it in opposite orders, each by more than any stated margin, and it's otherwise too close to tell if one is within that margin. Signs are counted likewise. A percentage is null where the mean size is within the margin. Agreement between methods doesn't show that they're right.", "quantities": [{"quantity": "the barrier for one neutral atom to pass through, from where it lands on the upper face (0 where it falls into the opening; a low one can hide a deep trap, as it leaves out the energy to get away), in eV", "methods_and_checks": ["Plane-wave PAW DFT in our DFT code, on a neutral, free-standing sheet. r²SCAN+rVV10 (in TaS₂ and NbS₂, rev-vdW-DF2) relaxed the minima and paths, which the learned potential PET-MAD-S 1.6 proposed, and the other functionals are single points at its structures. The barriers are unchecked, as we found no measured one for a metal's passage through a known opening. Against related measurements, mostly on supported sheets or bulk crystals, r²SCAN+rVV10 missed two of our marks. Taking a top under the free atom's energy plus 0.3 eV as passable, it gave 4 of 5 reported outcomes (3 of them inferred with DFT's help), but not the only one that was blocked, Au at bilayer silica. For K on graphene it gave a binding 46% (0.46 eV) stronger, and a height just over 7% lower, than those on graphite, against marks of 25% and 7%. It met our marks on 6 bond lengths in graphene's holes (1.2% off on average; 4 are EXAFS fits of N-doped carbon powders) and on adatoms' sites and magnetism (5 of 6 right, but not Co's site). The search can miss a lower path or minimum. A second one, with other random starts and twice the effort, moved 5 of 58 random cases' barriers by over 0.1 eV: one down by 0.4 eV (53%), and four up by 8 to 14%. Another learned potential led DFT to a barrier over 0.1 eV lower in 2 of 27 (by 4 to 5%), and to such a deeper minimum in 1 of 28 (by 7% of its binding). Cells about twice as large moved 10 barriers by 0.05 eV on average (1.5% of their mean, but 45% of the smallest), and their binding energies by up to 7%, though the cases that depend most on the k-mesh weren't among them. In 4 cases VASP, on the same structures, differed by up to 0.02 eV in the barrier (at most 8%) and up to 0.13 eV in the binding energy (29% of that one)."], "members": [{"member": "monolayer 1H-MoSe₂", "note": "In r²SCAN+rVV10 the cell's moment is 3 μB at the upper landing and 1 at the top, so the barrier assumes that the spin changes freely on the way. In r²SCAN+rVV10 the opening holds the atom 1.5 eV more tightly than the perfect sheet does, so getting away costs more than passing.", "r²SCAN+rVV10": 1.26, "HSE06+rVV10": 1.94, "rev-vdW-DF2": 0.71, "RPBE": 1.11}, {"member": "monolayer 1H-MoTe₂", "note": "In r²SCAN+rVV10 the cell's moment is 3 μB at the upper landing and 1 at the top, so the barrier assumes that the spin changes freely on the way. In r²SCAN+rVV10 the opening holds the atom 1.5 eV more tightly than the perfect sheet does, so getting away costs more than passing.", "r²SCAN+rVV10": 0.47, "HSE06+rVV10": 0.89, "rev-vdW-DF2": 0.1, "RPBE": 0.24}, {"member": "monolayer 1H-NbS₂", "rev-vdW-DF2": 1.32, "r²SCAN+rVV10": 1.5, "RPBE": 1.54}, {"member": "monolayer 1H-WSe₂", "r²SCAN+rVV10": 1.48, "HSE06+rVV10": 2.06, "rev-vdW-DF2": 1.29, "RPBE": 1.68}, {"member": "monolayer 1H-WS₂", "r²SCAN+rVV10": 2.53, "HSE06+rVV10": 3.13, "rev-vdW-DF2": 2.3, "RPBE": 2.8}, {"member": "monolayer 1T-HfSe₂", "note": "In r²SCAN+rVV10 the opening holds the atom 1.6 eV more tightly than the perfect sheet does, so getting away costs more than passing. The finer k-mesh moved r²SCAN+rVV10's binding energy from 4.55 to 4.85 eV, so it probably depends on the cell's size too. On that mesh the guest leaves a band partly filled, which at this coverage costs an energy that a lone atom wouldn't pay. ", "r²SCAN+rVV10": 1.33, "HSE06+rVV10": 1.06, "rev-vdW-DF2": 1.29, "RPBE": 1.35}, {"member": "monolayer 1T-HfS₂", "note": "The finer k-mesh moved r²SCAN+rVV10's binding energy from 4.59 to 4.85 eV, so it probably depends on the cell's size too. On that mesh the guest leaves a band partly filled, which at this coverage costs an energy that a lone atom wouldn't pay.", "r²SCAN+rVV10": 1.71, "HSE06+rVV10": 1.52, "rev-vdW-DF2": 1.64, "RPBE": 1.74}, {"member": "monolayer 1T-PtSe₂", "note": "In r²SCAN+rVV10 the opening holds the atom 2.3 eV more tightly than the perfect sheet does, so getting away costs more than passing.", "r²SCAN+rVV10": 0.86, "HSE06+rVV10": 0.74, "rev-vdW-DF2": 0.8, "RPBE": 0.65}, {"member": "monolayer 1T-PtS₂", "note": "In r²SCAN+rVV10 the cell's moment is 1 μB at the upper landing and 3 at the top, so the barrier assumes that the spin changes freely on the way. ", "r²SCAN+rVV10": 0.68, "HSE06+rVV10": 0.45, "rev-vdW-DF2": 0.81, "RPBE": 0.59}, {"member": "monolayer 1T-SnS₂", "r²SCAN+rVV10": 1.56, "HSE06+rVV10": 1.25, "rev-vdW-DF2": 1.79, "RPBE": 1.64}, {"member": "monolayer 1T-ZrS₂", "r²SCAN+rVV10": 1.67, "HSE06+rVV10": 1.42, "rev-vdW-DF2": 1.61, "RPBE": 1.66}]}, {"quantity": "the atom's binding energy in the deepest minimum that was found at the opening with the sheet's atoms in their places, from the free atom (positive where it binds), in eV", "methods_and_checks": ["Plane-wave PAW DFT in our DFT code, on a neutral, free-standing sheet. r²SCAN+rVV10 (in TaS₂ and NbS₂, rev-vdW-DF2) relaxed the minima and paths, which the learned potential PET-MAD-S 1.6 proposed, and the other functionals are single points at its structures. The barriers are unchecked, as we found no measured one for a metal's passage through a known opening. Against related measurements, mostly on supported sheets or bulk crystals, r²SCAN+rVV10 missed two of our marks. Taking a top under the free atom's energy plus 0.3 eV as passable, it gave 4 of 5 reported outcomes (3 of them inferred with DFT's help), but not the only one that was blocked, Au at bilayer silica. For K on graphene it gave a binding 46% (0.46 eV) stronger, and a height just over 7% lower, than those on graphite, against marks of 25% and 7%. It met our marks on 6 bond lengths in graphene's holes (1.2% off on average; 4 are EXAFS fits of N-doped carbon powders) and on adatoms' sites and magnetism (5 of 6 right, but not Co's site). The search can miss a lower path or minimum. A second one, with other random starts and twice the effort, moved 5 of 58 random cases' barriers by over 0.1 eV: one down by 0.4 eV (53%), and four up by 8 to 14%. Another learned potential led DFT to a barrier over 0.1 eV lower in 2 of 27 (by 4 to 5%), and to such a deeper minimum in 1 of 28 (by 7% of its binding). Cells about twice as large moved 10 barriers by 0.05 eV on average (1.5% of their mean, but 45% of the smallest), and their binding energies by up to 7%, though the cases that depend most on the k-mesh weren't among them. In 4 cases VASP, on the same structures, differed by up to 0.02 eV in the barrier (at most 8%) and up to 0.13 eV in the binding energy (29% of that one)."], "members": [{"member": "monolayer 1H-MoSe₂", "r²SCAN+rVV10": 3.5, "HSE06+rVV10": 3.15, "rev-vdW-DF2": 3.49, "RPBE": 2.73}, {"member": "monolayer 1H-MoTe₂", "r²SCAN+rVV10": 3.57, "HSE06+rVV10": 3.2, "rev-vdW-DF2": 3.57, "RPBE": 2.83}, {"member": "monolayer 1H-NbS₂", "rev-vdW-DF2": 5.05, "r²SCAN+rVV10": 4.39, "RPBE": 4.08}, {"member": "monolayer 1H-WSe₂", "r²SCAN+rVV10": 3.37, "HSE06+rVV10": 2.77, "rev-vdW-DF2": 3.6, "RPBE": 2.81}, {"member": "monolayer 1H-WS₂", "r²SCAN+rVV10": 3.39, "HSE06+rVV10": 2.83, "rev-vdW-DF2": 3.59, "RPBE": 2.81}, {"member": "monolayer 1T-HfSe₂", "note": "The finer k-mesh moved r²SCAN+rVV10's binding energy from 4.55 to 4.85 eV, so it probably depends on the cell's size too. On that mesh the guest leaves a band partly filled, which at this coverage costs an energy that a lone atom wouldn't pay. ", "r²SCAN+rVV10": 4.85, "HSE06+rVV10": 3.61, "rev-vdW-DF2": 5.25, "RPBE": 4.38}, {"member": "monolayer 1T-HfS₂", "note": "The finer k-mesh moved r²SCAN+rVV10's binding energy from 4.59 to 4.85 eV, so it probably depends on the cell's size too. On that mesh the guest leaves a band partly filled, which at this coverage costs an energy that a lone atom wouldn't pay.", "r²SCAN+rVV10": 4.85, "HSE06+rVV10": 3.63, "rev-vdW-DF2": 5.26, "RPBE": 4.36}, {"member": "monolayer 1T-PtSe₂", "r²SCAN+rVV10": 4.57, "HSE06+rVV10": 3.95, "rev-vdW-DF2": 4.19, "RPBE": 3.4}, {"member": "monolayer 1T-PtS₂", "note": "In r²SCAN+rVV10 a minimum with an atom of the sheet out of its place lies 0.16 eV deeper. ", "r²SCAN+rVV10": 4.22, "HSE06+rVV10": 3.73, "rev-vdW-DF2": 4.07, "RPBE": 3.24}, {"member": "monolayer 1T-SnS₂", "r²SCAN+rVV10": 4.48, "HSE06+rVV10": 3.44, "rev-vdW-DF2": 4.78, "RPBE": 3.89}, {"member": "monolayer 1T-ZrS₂", "r²SCAN+rVV10": 4.56, "HSE06+rVV10": 3.33, "rev-vdW-DF2": 5.02, "RPBE": 4.11}]}]}